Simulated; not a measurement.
{"film": "amorphous In–Hf oxide (In:Hf = 5:1)", "atoms_in_a_cell": {"In": 50, "Hf": 10, "O": 95}, "method": "Plane-wave PAW calculations in our DFT code, on periodic amorphous cells of 52 to 72 metal atoms, which a learned potential quenched and r²SCAN relaxed. The other methods are single points there, and the nuclei are at rest. DD-PBE0 has 1/ε∞ of exact exchange, and HISS is a double range-separated hybrid. DD-RSH-CAM has Thomas and Fermi's range here, counting any filled outer d shells, which isn't fitted to ε(q) as the published method's is. In the gaps that share is 0.243 and that range 1.26 Å⁻¹, while for ε∞ DD-PBE0's share is 1.11 over r²SCAN's ε∞ of the cell. The structures are from the one k-point (¼, ¼, ¼), and the levels and masses from a 2×2×2 mesh that includes Γ. Permittivities are by perturbation theory, with the field on a shifted 2×2×2 mesh in r²SCAN, and at that one k-point in DD-PBE0, which lowered a hybrid's ε∞ by 1% in a cell of InGaZnO₄. The middle of the smooth cutoff is at 540 eV, or 510 in the hybrids and 570 in TASK, and the ageing's trials were at 330.", "film's_making": "The film is modelled by 6 cubic and periodic cells of 155 atoms, with no surface and no hydrogen of their own. They're fully oxidised (In at +3, Hf at +4), so no cation dopes them, and they have no carriers. A learned potential cooled each from a melt, at 30 K/ps from 1,900 to 700 K, at no pressure. Its cations began mixed at random, and cells so small can't show whether they would separate. 5 more of this film's cells were dropped for beginning to crystallise. r²SCAN relaxed the cells to zero pressure, though a cube keeps a shear stress, mostly of 1 to 2 GPa, and aged them: it put a vacancy (neutral, and +2) or a proton at each O, or a hydride beside each metal atom, relaxed, undid that and relaxed again, and kept forms that were over 0.04 eV lower with no O–O or metal–metal bond. A wider search can still find lower ones. A sputtered or ALD film isn't made so, and its structure may differ.", "definitions": "The gap is from the highest filled level to the lowest empty one. The former is a localised tail state, so it isn't a Tauc gap. An edge's zero is the electrostatic potential within 0.5 Å of the O nuclei, less the free atom's, as a mean. It depends on the PAW datasets, so only changes between films in one method mean anything. Those aren't band offsets, since the zero moves with O's neighbours, as a core level does. The mass is the mean of three at the conduction band's minimum, with no carriers. The ions' part is harmonic and at fixed strain, and one soft mode can raise it greatly, so a film's is its cells' median. A metal atom is bonded to each O within 2.65 Å for In and 2.75 Å for Hf. The number of atoms that a state is spread over is the inverse of the sum of their shares' squares. Bragg strength is the mean of the three largest |⟨exp(ik·r)⟩|², and crystal-like atoms are counted by Steinhardt's q₆, each for the more ordered of the cations and the anions. A cell that passed 0.35 or 25% was dropped.", "known_errors": "The following tests are of the same methods in amorphous In–Ga–Zn oxides, and not in this film. In one cell of InGaZnO₄, Γ alone gave gaps within 0.05 eV (1.1%) of this mesh's in r²SCAN, TASK, HSE06, PBE0, DD-RSH-CAM and G₀W₀, and finer meshes raised r²SCAN's ε∞ by 0.4%. G₀W₀'s gap there, at Γ, was 21% wider from HSE06 than from r²SCAN. Before any ageing, eight cells of InGaZnO₄ that were three times as large had mean gaps at Γ 11 ± 4% narrower in r²SCAN and 7 ± 2% in HSE06 than eight of 168 atoms (with standard errors). So the gap isn't converged in size, probably since a larger cell holds a deeper tail state. In r²SCAN those cells were 1.3 ± 0.8% denser, and their mean bonds 0.1 to 0.2% longer. For ten cells drawn at random across the films, r²SCAN in VASP (at 600 eV, with its own PAW datasets) gave gaps at Γ 1.2 to 2.7% narrower than our DFT code's, and pressures of 0.8 to 1.1 GPa, which our DFT code's stiffnesses turn into 0.8 to 1.2% more volume. With harder datasets, at 750 eV and Γ alone, one of them had −0.6 GPa.", "lab_check": "Measured amorphous oxides with Sn, Si or Mg were compared with the nearest of our films, or with a mean of two. Films with W, Al, Hf or any other added cation weren't checked, nor were any masses, edges or permittivities. Four densities, of In–Si and In–Sn oxides, were 7.2% off in r²SCAN (root mean square), and their changes by 60% of the measured ones, which misses our bars of 5 and 50%. In–Si's three were 5 to 9% too high and In–Sn's 4% too low, but they were measured in different ways. With no bar set, ours were 16 and 21% denser than an ALD Sn–Zn oxide and SnO₂ from solution. The peaks of nine In–O, Sn–O and Zn–O bond lengths were 0.8% off (root mean square), within our bar of 2%. Against six measured gaps of oxides with Sn or Mg, HSE06's were 17 to 45% too narrow (31% on average), which misses our bar of 15%, r²SCAN's 63% and TASK's 36%, while DD-RSH-CAM's were on average 18% too wide. HISS's and DD-PBE0's were 12 and 15% off, either way (root mean squares). No method gave the changes from film to film better than guessing none, though the papers' ways of reading a gap differ by about as much as their films do. A measured gap is an extrapolated onset, which leaves out the tail states that set these.", "cell": 5, "structure_in_r²SCAN": {"cube's_side_Å": 12.5907, "positions_Å": ["In 3.537 2.822 12.088", "In 1.263 0.698 7.492", "In 9.440 12.033 4.094", "In 10.359 6.527 10.875", "In 6.610 10.159 4.508", "In 8.037 10.892 1.254", "In 3.563 8.529 9.360", "In 9.481 5.711 2.576", "In 2.277 9.695 0.210", "In 2.984 8.600 3.687", "In 0.395 4.813 11.697", "In 7.215 5.940 5.070", "In 4.149 5.015 4.205", "In 9.146 8.232 6.595", "In 11.181 10.207 0.507", "In 8.527 0.887 10.188", "In 6.905 1.535 0.538", "In 9.842 5.033 6.184", "In 12.207 3.816 2.033", "In 7.161 4.153 10.628", "In 5.766 4.154 1.543", "In 5.314 8.457 11.999", "In 12.302 6.928 4.610", "In 6.333 11.062 10.894", "In 4.089 5.358 10.490", "In 6.142 7.540 2.573", "In 10.893 3.423 9.350", "In 12.391 1.102 4.033", "In 10.426 0.825 0.732", "In 9.701 9.610 10.075", "In 12.499 10.067 3.492", "In 1.772 3.620 8.844", "In 3.038 5.910 1.295", "In 5.560 5.058 7.726", "In 7.722 2.645 7.259", "In 6.860 7.602 9.131", "In 6.036 1.093 4.116", "In 0.349 9.358 10.028", "In 11.284 10.718 6.681", "In 3.113 11.780 4.428", "In 9.645 8.701 3.570", "In 2.572 6.335 7.033", "In 1.872 9.528 6.609", "In 8.308 7.775 0.098", "In 5.151 8.424 6.381", "In 10.565 1.262 6.746", "In 4.093 2.141 6.408", "In 4.854 11.113 1.658", "In 9.488 3.829 12.574", "In 3.322 2.053 2.626", "Hf 12.064 0.237 10.054", "Hf 0.143 7.333 1.260", "Hf 0.971 0.371 1.078", "Hf 5.340 1.525 9.467", "Hf 12.348 6.737 8.191", "Hf 8.019 11.556 7.603", "Hf 2.983 11.938 10.649", "Hf 4.641 11.697 7.439", "Hf 0.764 3.801 5.665", "Hf 8.791 2.534 3.576", "O 6.325 5.431 3.112", "O 1.679 10.136 4.579", "O 8.803 0.869 7.953", "O 11.988 6.562 12.168", "O 8.876 1.759 12.237", "O 1.639 7.535 8.847", "O 4.758 0.239 5.672", "O 1.047 5.214 1.151", "O 3.662 4.193 2.409", "O 8.822 4.491 4.290", "O 2.156 2.645 6.953", "O 3.751 9.802 7.664", "O 12.587 11.291 1.774", "O 11.824 12.526 7.855", "O 2.324 9.889 10.489", "O 9.545 11.910 6.211", "O 2.256 11.876 12.540", "O 6.356 9.723 2.355", "O 5.236 5.626 5.793", "O 3.154 7.924 5.757", "O 0.671 3.192 3.743", "O 9.156 0.815 2.410", "O 6.555 0.617 10.966", "O 0.213 9.823 7.785", "O 7.704 4.801 6.902", "O 10.487 1.470 10.051", "O 3.456 4.899 8.450", "O 6.978 2.429 2.576", "O 2.365 5.001 5.333", "O 11.905 5.241 9.778", "O 11.444 10.906 10.263", "O 10.017 8.810 12.027", "O 11.561 6.013 2.656", "O 11.671 11.701 4.622", "O 7.391 2.534 9.397", "O 4.676 11.582 9.609", "O 1.763 0.513 3.256", "O 2.101 2.074 0.887", "O 4.043 6.949 2.894", "O 10.062 3.270 7.402", "O 7.301 12.031 3.996", "O 3.106 10.062 2.130", "O 2.185 4.137 10.869", "O 5.732 9.090 10.001", "O 9.684 11.599 0.023", "O 3.820 0.939 8.176", "O 6.483 12.130 0.803", "O 9.345 4.486 10.497", "O 1.055 7.744 3.226", "O 4.423 0.152 2.946", "O 4.925 2.244 0.957", "O 10.467 6.676 7.405", "O 0.201 2.273 9.180", "O 6.184 5.693 9.686", "O 4.471 10.078 4.710", "O 8.564 7.628 10.309", "O 6.318 7.932 4.637", "O 11.598 3.531 12.536", "O 4.418 2.696 4.424", "O 9.567 10.548 2.580", "O 12.002 1.541 1.972", "O 6.308 7.073 0.510", "O 7.210 7.674 7.145", "O 8.197 11.251 9.694", "O 6.366 0.185 8.073", "O 5.573 2.937 7.629", "O 9.522 9.867 7.904", "O 6.365 10.540 6.816", "O 4.298 4.890 12.571", "O 2.453 11.841 6.541", "O 11.416 8.717 2.095", "O 7.603 2.083 5.236", "O 7.247 3.786 0.071", "O 12.278 0.462 12.080", "O 8.420 7.553 2.302", "O 0.633 7.349 6.438", "O 11.403 8.000 9.607", "O 1.427 12.449 9.542", "O 3.831 7.320 11.050", "O 4.660 7.194 8.038", "O 9.224 6.884 4.929", "O 8.590 9.677 5.096", "O 11.766 4.988 5.326", "O 10.290 1.599 4.647", "O 2.098 7.653 0.727", "O 9.897 3.641 2.100", "O 0.721 4.939 7.578", "O 5.044 3.360 10.453", "O 11.324 8.888 4.946", "O 4.438 10.353 12.240", "O 12.586 1.822 6.041", "O 3.748 1.170 10.859", "O 0.283 9.213 12.315", "O 7.266 9.653 12.239", "O 9.338 5.933 0.303"], "greatest_shear_stress_from_being_held_cubic_GPa": 1.3}, "network_in_r²SCAN": {"percent_of_atoms_by_their_number_of_bonds": {"In": {"5": 26, "6": 68, "7": 6}, "Hf": {"6": 70, "7": 20, "8": 10}, "O": {"3": 31, "4": 66, "5": 3}}, "bonds'_quartiles_Å": {"In–O": [2.122, 2.181, 2.258], "Hf–O": [2.054, 2.109, 2.192]}, "percent_of_linked_polyhedra_that_share": {"a corner": 65, "an edge": 32, "a face": 3}, "radius_of_a_cell's_widest_void_to_the_nuclei_Å": 2.4, "Bragg_strength": 0.27, "percent_of_crystal-like_atoms": 13, "mean_Bader_charges_e": {"In": 1.94, "Hf": 2.7, "O": -1.31}}, "edge_states_in_HSE06": {"highest_filled": {"atoms_that_it_is_spread_over": 6, "percent_on": {"In": 5, "Hf": 0, "O": 95}}, "lowest_empty": {"atoms_that_it_is_spread_over": 135, "percent_on": {"In": 42, "Hf": 2, "O": 56}}}, "warnings_on_these_values": ["permittivities: soft_polar_mode", "DD-PBE0's ε∞: coarse_field_mesh"], "values": {"gap, in eV": {"r²SCAN": 1.55, "TASK": 2.44, "HSE06": 2.49, "HISS": 3.42, "DD-PBE0": 3.13, "DD-RSH-CAM": 3.86}, "valence edge against a reference at the O atoms, in eV": {"r²SCAN": -10.49, "TASK": -11.04, "HSE06": -11.2, "HISS": -12.26, "DD-PBE0": -11.57, "DD-RSH-CAM": -12.33}, "conduction edge against a reference at the O atoms, in eV": {"r²SCAN": -8.95, "TASK": -8.6, "HSE06": -8.71, "HISS": -8.84, "DD-PBE0": -8.44, "DD-RSH-CAM": -8.47}, "electron's effective mass, in m₀": {"r²SCAN": 0.246, "TASK": 0.294, "HSE06": 0.261}, "optical permittivity ε∞": {"r²SCAN": 4.53, "DD-PBE0": 4.15}, "ions' part of the static permittivity": {"r²SCAN": 13.9}, "density, in g/cm³": {"r²SCAN": 7.53}, "mean In–O bond, in Å": {"r²SCAN": 2.201}, "mean Hf–O bond, in Å": {"r²SCAN": 2.146}, "mean number of bonds of In": {"r²SCAN": 5.8}, "mean number of bonds of Hf": {"r²SCAN": 6.4}, "mean number of bonds of O": {"r²SCAN": 3.73}}, "ageing_in_r²SCAN": {"trials": 838, "distinct_lower_forms_found,_summed_over_their_rounds": 4, "lower_forms_taken": 2, "each_cell's_fall_in_energy_eV": [0.4], "like_trials_afterwards_at_random_sites": 24, "falls_of_over_0.04_eV_in_those": []}, "note_on_the_runs": "A run of the ageing, or of its test, holds up to about 50 relaxations, of which only the longest gives the steps and atoms below. A figure in a warning there is one run's.", "run_times": ["anneals by molecular dynamics, and relaxations with a learned potential, and not DFT, 3 runs (155 atoms): 74 to 717 s each on one shared H100.", "r²SCAN relaxation of the atoms and the volume, in our DFT code, 3 runs (155 atoms): 68 to 140 s each on 16 vCPUs (AMD EPYC, Intel Xeon).", "rough r²SCAN relaxations that age the cell, in our DFT code, 280 runs (154 to 156 atoms): 207 to 1,772 s each on 8 vCPUs (AMD EPYC, Intel Xeon).", "r²SCAN relaxations of the ageing's lower forms, in our DFT code, 2 runs (155 atoms): 36 to 60 s each on 16 vCPUs (AMD EPYC, Intel Xeon).", "permittivities by perturbation theory, in r²SCAN and then DD-PBE0, in our DFT code (155 atoms): 84 s on one H100.", "single points in r²SCAN, TASK, HSE06, HISS, DD-PBE0, DD-RSH-CAM, with the search for lower states, in our DFT code (155 atoms): 196 s on one H100.", "effective masses by perturbation theory, in r²SCAN, TASK and HSE06, in our DFT code (155 atoms): 23 s on one H100.", "r²SCAN relaxations that test the cell's ageing, in our DFT code (154 atoms): 5,163 s on 16 vCPUs (Intel Xeon)."]}